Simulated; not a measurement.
{"material": "amorphous Ca₀.₉Ti₀.₁O₁.₁ on 4H-SiC", "family": "amorphous insulators on GaN and silicon carbide", "design": {"channel": "4H-SiC", "host": "Ca", "guest": "Ti", "share": 0.1, "nitrogen": 0}, "what": "one periodic stack of amorphous Ca₀.₉Ti₀.₁O₁.₁ and 4H-SiC(0001), with two interfaces", "formula": "Ca44Ti5C120H24O66Si120", "method": "Quenched from the melt with the learned potential PET-MAD, and partly relaxed in r²SCAN with the channel's inner planes held. The barriers use this stack's line-up, HSE06 edges for the channel, and dielectric-dependent PBE0 edges for the vibrating glass. The channel is two mirrored halves, whose backs are capped with hydrogen and face each other across a gap.", "check_against_measurements": {"summary": "Barriers for holes were compared with 18 photoemission values from three groups, mostly of simple oxides on GaN. A change of insulator within one group's values was 0.63 eV off, against 1.03 eV for predicting no change, but among the metal oxides alone it was hardly better than predicting no change. Barriers for electrons failed the same check (1.6 eV off, no better than no change), and oxynitrides, the interface's own dipole and the other properties are unchecked.", "properties": {"barrier for holes": {"bar": "missed, with an error in a change of 0.63 eV, where 0.5 was allowed and predicting no change gives 1.03", "least_change_taken_as_resolved": "0.65 eV"}}, "failed": {"barrier for electrons": "an error in a change of 1.63 eV, against a bar of 0.50 and 1.60 for predicting no change"}}, "known_limit": "Against 12 measured cases on GaN and SiC, ten of this method's conduction edges were within about 0.8 eV, as often high as low. MgO's was about 3 eV too low, and that of an oxide of Al and Ti 1.5 eV too high. So a change in the barrier for electrons between insulators was no better than predicting none.", "caveats": ["By our own rule, a cell is partly crystallised if its cations' strongest Bragg peak is over half a perfect crystal's. Glassy ones have 0.15 to 0.4 of it, and some lie between.", "The hybrid's gaps of these glasses can miss those of real films by about 2 eV either way. Silica's is 9.9 eV against a measured 8.9 (Afanas'ev and Stesmans, 2000), and MgO's barriers on GaN are 2.3 eV for holes and 0.1 for electrons, against a measured 1.2 and 2.8 (Supardan and colleagues, 2019)."], "quench_ps": 13.8, "partly_crystallised": false, "strongest_bragg_peak_of_the_cations": 0.417, "barriers_ev": {"electrons": -0.417, "holes": 2.419}, "r2scan_gap_at_one_k_point_ev": 1.702, "largest_force_left_ev_angstrom": 0.043, "structure_from_learned_potential": {"lattice_angstrom": [[9.228, 5.328, 0.0], [-9.228, 5.328, 0.0], [0.0, 0.0, 52.757]], "sites_fractional": [["Si", 0.9993, 0.5075, 0.5205], ["Si", 0.1697, 0.8369, 0.5204], ["Si", 0.9989, 0.9959, 0.5209], ["Si", 0.1706, 0.3359, 0.5201], ["Si", 0.3328, 0.6643, 0.52], ["Si", 0.333, 0.169, 0.5121], ["Si", 0.5064, 0.5081, 0.5205], ["Si", 0.6677, 0.8482, 0.5202], ["Si", 0.4988, 0.0007, 0.5201], ["Si", 0.6627, 0.3256, 0.5207], ["Si", 0.8313, 0.669, 0.5208], ["Si", 0.845, 0.1754, 0.5207], ["C", 0.1688, 0.6708, 0.5078], ["C", 0.3346, 0.0025, 0.5069], ["C", 0.1639, 0.1654, 0.5074], ["C", 0.3369, 0.5002, 0.5077], ["C", 0.4968, 0.8348, 0.5075], ["C", 0.5019, 0.3371, 0.5078], ["C", 0.6685, 0.6755, 0.5082], ["C", 0.8394, 0.0063, 0.5078], ["C", 0.6699, 0.1651, 0.5083], ["C", 0.827, 0.4985, 0.5084], ["C", 0.001, 0.8323, 0.5081], ["C", 0.0063, 0.3414, 0.508], ["Si", 0.1667, 0.6671, 0.4722], ["Si", 0.3334, 0.9993, 0.471], ["Si", 0.1649, 0.1661, 0.4712], ["Si", 0.334, 0.5005, 0.4721], ["Si", 0.4995, 0.8335, 0.472], ["Si", 0.5013, 0.335, 0.4713], ["Si", 0.667, 0.6688, 0.4724], ["Si", 0.8342, 0.0009, 0.4722], ["Si", 0.6681, 0.1663, 0.4723], ["Si", 0.8321, 0.4995, 0.4725], ["Si", 0.9994, 0.8323, 0.4723], ["Si", 0.001, 0.3352, 0.4723], ["C", 0.1667, 0.5, 0.4599], ["C", 0.3333, 0.8333, 0.4599], ["C", 0.1667, 1.0, 0.4599], ["C", 0.3333, 0.3333, 0.4599], ["C", 0.5, 0.6667, 0.4599], ["C", 0.5, 0.1667, 0.4599], ["C", 0.6667, 0.5, 0.4599], ["C", 0.8333, 0.8333, 0.4599], ["C", 0.6667, 1.0, 0.4599], ["C", 0.8333, 0.3333, 0.4599], ["C", 0.0, 0.6667, 0.4599], ["C", 0.0, 0.1667, 0.4599], ["Si", 0.1667, 0.5, 0.424], ["Si", 0.3333, 0.8333, 0.424], ["Si", 0.1667, 1.0, 0.424], ["Si", 0.3333, 0.3333, 0.424], ["Si", 0.5, 0.6667, 0.424], ["Si", 0.5, 0.1667, 0.424], ["Si", 0.6667, 0.5, 0.424], ["Si", 0.8333, 0.8333, 0.424], ["Si", 0.6667, 1.0, 0.424], ["Si", 0.8333, 0.3333, 0.424], ["Si", 0.0, 0.6667, 0.424], ["Si", 0.0, 0.1667, 0.424], ["C", 0.1667, 0.6667, 0.412], ["C", 0.3333, 0.0, 0.412], ["C", 0.1667, 0.1667, 0.412], ["C", 0.3333, 0.5, 0.412], ["C", 0.5, 0.8333, 0.412], ["C", 0.5, 0.3333, 0.412], ["C", 0.6667, 0.6667, 0.412], ["C", 0.8333, 0.0, 0.412], ["C", 0.6667, 0.1667, 0.412], ["C", 0.8333, 0.5, 0.412], ["C", 0.0, 0.8333, 0.412], ["C", 0.0, 0.3333, 0.412], ["Si", 0.1667, 0.6667, 0.3763], ["Si", 0.3333, 0.0, 0.3763], ["Si", 0.1667, 0.1667, 0.3763], ["Si", 0.3333, 0.5, 0.3763], ["Si", 0.5, 0.8333, 0.3763], ["Si", 0.5, 0.3333, 0.3763], ["Si", 0.6667, 0.6667, 0.3763], ["Si", 0.8333, 0.0, 0.3763], ["Si", 0.6667, 0.1667, 0.3763], ["Si", 0.8333, 0.5, 0.3763], ["Si", 0.0, 0.8333, 0.3763], ["Si", 0.0, 0.3333, 0.3763], ["C", 1.0, 0.5, 0.3644], ["C", 0.1667, 0.8333, 0.3644], ["C", 0.0, 0.0, 0.3644], ["C", 0.1667, 0.3333, 0.3644], ["C", 0.3333, 0.6667, 0.3644], ["C", 0.3333, 0.1667, 0.3644], ["C", 0.5, 0.5, 0.3644], ["C", 0.6667, 0.8333, 0.3644], ["C", 0.5, 1.0, 0.3644], ["C", 0.6667, 0.3333, 0.3644], ["C", 0.8333, 0.6667, 0.3644], ["C", 0.8333, 0.1667, 0.3644], ["Si", 1.0, 0.5, 0.3285], ["Si", 0.1667, 0.8333, 0.3285], ["Si", 0.0, 0.0, 0.3285], ["Si", 0.1667, 0.3333, 0.3285], ["Si", 0.3333, 0.6667, 0.3285], ["Si", 0.3333, 0.1667, 0.3285], ["Si", 0.5, 0.5, 0.3285], ["Si", 0.6667, 0.8333, 0.3285], ["Si", 0.5, 1.0, 0.3285], ["Si", 0.6667, 0.3333, 0.3285], ["Si", 0.8333, 0.6667, 0.3285], ["Si", 0.8333, 0.1667, 0.3285], ["C", 0.1667, 0.6667, 0.3166], ["C", 0.3333, 0.0, 0.3166], ["C", 0.1667, 0.1667, 0.3166], ["C", 0.3333, 0.5, 0.3166], ["C", 0.5, 0.8333, 0.3166], ["C", 0.5, 0.3333, 0.3166], ["C", 0.6667, 0.6667, 0.3166], ["C", 0.8333, 0.0, 0.3166], ["C", 0.6667, 0.1667, 0.3166], ["C", 0.8333, 0.5, 0.3166], ["C", 0.0, 0.8333, 0.3166], ["C", 0.0, 0.3333, 0.3166], ["H", 0.1667, 0.6667, 0.2963], ["H", 0.3333, 0.0, 0.2963], ["H", 0.1667, 0.1667, 0.2963], ["H", 0.3333, 0.5, 0.2963], ["H", 0.5, 0.8333, 0.2963], ["H", 0.5, 0.3333, 0.2963], ["H", 0.6667, 0.6667, 0.2963], ["H", 0.8333, 0.0, 0.2963], ["H", 0.6667, 0.1667, 0.2963], ["H", 0.8333, 0.5, 0.2963], ["H", 0.0, 0.8333, 0.2963], ["H", 0.0, 0.3333, 0.2963], ["Si", 0.996, 0.4967, 0.9982], ["Si", 0.1664, 0.8295, 0.9986], ["Si", 0.0049, 0.0033, 0.9983], ["Si", 0.1627, 0.333, 0.0005], ["Si", 0.335, 0.6661, 0.9994], ["Si", 0.336, 0.1777, 0.9997], ["Si", 0.5028, 0.5034, 0.0081], ["Si", 0.6688, 0.8401, 0.9993], ["Si", 0.4968, 0.9998, 0.9979], ["Si", 0.6694, 0.3404, 0.0005], ["Si", 0.8376, 0.6696, 0.9982], ["Si", 0.8348, 0.1676, 0.9986], ["C", 0.167, 0.6641, 0.0111], ["C", 0.3324, 0.0036, 0.0103], ["C", 0.1669, 0.1688, 0.0121], ["C", 0.3335, 0.5001, 0.0125], ["C", 0.4997, 0.8352, 0.0113], ["C", 0.5025, 0.3364, 0.0135], ["C", 0.6702, 0.6716, 0.0115], ["C", 0.837, 0.0024, 0.0113], ["C", 0.6656, 0.1676, 0.0106], ["C", 0.8354, 0.5045, 0.0119], ["C", 0.002, 0.8351, 0.0109], ["C", 0.9978, 0.3335, 0.012], ["Si", 0.1664, 0.6664, 0.047], ["Si", 0.3328, 0.0002, 0.0468], ["Si", 0.1656, 0.1659, 0.0476], ["Si", 0.3323, 0.5, 0.0487], ["Si", 0.4998, 0.8346, 0.0472], ["Si", 0.5002, 0.3326, 0.049], ["Si", 0.6687, 0.6686, 0.0482], ["Si", 0.8345, 0.0011, 0.0472], ["Si", 0.6667, 0.1664, 0.0469], ["Si", 0.8347, 0.5012, 0.0474], ["Si", 0.0008, 0.8337, 0.047], ["Si", 0.9988, 0.3329, 0.0474], ["C", 0.1667, 0.5, 0.0596], ["C", 0.3333, 0.8333, 0.0596], ["C", 0.1667, 1.0, 0.0596], ["C", 0.3333, 0.3333, 0.0596], ["C", 0.5, 0.6667, 0.0596], ["C", 0.5, 0.1667, 0.0596], ["C", 0.6667, 0.5, 0.0596], ["C", 0.8333, 0.8333, 0.0596], ["C", 0.6667, 1.0, 0.0596], ["C", 0.8333, 0.3333, 0.0596], ["C", 0.0, 0.6667, 0.0596], ["C", 0.0, 0.1667, 0.0596], ["Si", 0.1667, 0.5, 0.0955], ["Si", 0.3333, 0.8333, 0.0955], ["Si", 0.1667, 1.0, 0.0955], ["Si", 0.3333, 0.3333, 0.0955], ["Si", 0.5, 0.6667, 0.0955], ["Si", 0.5, 0.1667, 0.0955], ["Si", 0.6667, 0.5, 0.0955], ["Si", 0.8333, 0.8333, 0.0955], ["Si", 0.6667, 1.0, 0.0955], ["Si", 0.8333, 0.3333, 0.0955], ["Si", 0.0, 0.6667, 0.0955], ["Si", 0.0, 0.1667, 0.0955], ["C", 0.1667, 0.6667, 0.1074], ["C", 0.3333, 0.0, 0.1074], ["C", 0.1667, 0.1667, 0.1074], ["C", 0.3333, 0.5, 0.1074], ["C", 0.5, 0.8333, 0.1074], ["C", 0.5, 0.3333, 0.1074], ["C", 0.6667, 0.6667, 0.1074], ["C", 0.8333, 0.0, 0.1074], ["C", 0.6667, 0.1667, 0.1074], ["C", 0.8333, 0.5, 0.1074], ["C", 0.0, 0.8333, 0.1074], ["C", 0.0, 0.3333, 0.1074], ["Si", 0.1667, 0.6667, 0.1432], ["Si", 0.3333, 0.0, 0.1432], ["Si", 0.1667, 0.1667, 0.1432], ["Si", 0.3333, 0.5, 0.1432], ["Si", 0.5, 0.8333, 0.1432], ["Si", 0.5, 0.3333, 0.1432], ["Si", 0.6667, 0.6667, 0.1432], ["Si", 0.8333, 0.0, 0.1432], ["Si", 0.6667, 0.1667, 0.1432], ["Si", 0.8333, 0.5, 0.1432], ["Si", 0.0, 0.8333, 0.1432], ["Si", 0.0, 0.3333, 0.1432], ["C", 1.0, 0.5, 0.155], ["C", 0.1667, 0.8333, 0.155], ["C", 0.0, 0.0, 0.155], ["C", 0.1667, 0.3333, 0.155], ["C", 0.3333, 0.6667, 0.155], ["C", 0.3333, 0.1667, 0.155], ["C", 0.5, 0.5, 0.155], ["C", 0.6667, 0.8333, 0.155], ["C", 0.5, 1.0, 0.155], ["C", 0.6667, 0.3333, 0.155], ["C", 0.8333, 0.6667, 0.155], ["C", 0.8333, 0.1667, 0.155], ["Si", 1.0, 0.5, 0.1909], ["Si", 0.1667, 0.8333, 0.1909], ["Si", 0.0, 0.0, 0.1909], ["Si", 0.1667, 0.3333, 0.1909], ["Si", 0.3333, 0.6667, 0.1909], ["Si", 0.3333, 0.1667, 0.1909], ["Si", 0.5, 0.5, 0.1909], ["Si", 0.6667, 0.8333, 0.1909], ["Si", 0.5, 1.0, 0.1909], ["Si", 0.6667, 0.3333, 0.1909], ["Si", 0.8333, 0.6667, 0.1909], ["Si", 0.8333, 0.1667, 0.1909], ["C", 0.1667, 0.6667, 0.2029], ["C", 0.3333, 0.0, 0.2029], ["C", 0.1667, 0.1667, 0.2029], ["C", 0.3333, 0.5, 0.2029], ["C", 0.5, 0.8333, 0.2029], ["C", 0.5, 0.3333, 0.2029], ["C", 0.6667, 0.6667, 0.2029], ["C", 0.8333, 0.0, 0.2029], ["C", 0.6667, 0.1667, 0.2029], ["C", 0.8333, 0.5, 0.2029], ["C", 0.0, 0.8333, 0.2029], ["C", 0.0, 0.3333, 0.2029], ["H", 0.1667, 0.6667, 0.2231], ["H", 0.3333, 0.0, 0.2231], ["H", 0.1667, 0.1667, 0.2231], ["H", 0.3333, 0.5, 0.2231], ["H", 0.5, 0.8333, 0.2231], ["H", 0.5, 0.3333, 0.2231], ["H", 0.6667, 0.6667, 0.2231], ["H", 0.8333, 0.0, 0.2231], ["H", 0.6667, 0.1667, 0.2231], ["H", 0.8333, 0.5, 0.2231], ["H", 0.0, 0.8333, 0.2231], ["H", 0.0, 0.3333, 0.2231], ["O", 0.235, 0.3375, 0.9143], ["Ca", 0.4111, 0.9443, 0.7863], ["Ca", 0.6017, 0.2544, 0.6273], ["O", 0.3259, 0.7046, 0.9108], ["Ca", 0.258, 0.5905, 0.6306], ["O", 0.5768, 0.6221, 0.9286], ["O", 0.3503, 0.2143, 0.9697], ["O", 0.8015, 0.7051, 0.6086], ["O", 0.1516, 0.0344, 0.605], ["Ca", 0.161, 0.6359, 0.9442], ["O", 0.5524, 0.153, 0.7627], ["O", 0.381, 0.3566, 0.695], ["Ca", 0.7946, 0.9544, 0.697], ["O", 0.5406, 0.7615, 0.8662], ["O", 0.0056, 0.991, 0.5516], ["Ca", 0.4775, 0.7687, 0.7438], ["O", 0.3543, 0.4809, 0.6521], ["O", 0.3959, 0.8209, 0.6565], ["Ca", 0.5961, 0.1459, 0.8439], ["O", 0.2325, 0.1401, 0.7452], ["O", 0.7574, 0.9473, 0.6534], ["O", 0.4137, 0.1494, 0.658], ["O", 0.8086, 0.0818, 0.6079], ["Ca", 0.7007, 0.5059, 0.9392], ["Ca", 0.5647, 0.8942, 0.6252], ["O", 0.4734, 0.3513, 0.6031], ["O", 0.5766, 0.2461, 0.7043], ["Ca", 0.9088, 0.5939, 0.6297], ["Ca", 0.3333, 0.8065, 0.5759], ["Ca", 0.0166, 0.8168, 0.5772], ["O", 0.8014, 0.3918, 0.6045], ["O", 0.5879, 0.8963, 0.7795], ["Ca", 0.3433, 0.4822, 0.5762], ["Ti", 0.0883, 0.0289, 0.7234], ["Ti", 0.5001, 0.3083, 0.6791], ["Ca", 0.7315, 0.978, 0.88], ["O", 0.1664, 0.8177, 0.9677], ["Ca", 0.252, 0.2629, 0.627], ["O", 0.658, 0.3536, 0.9704], ["Ca", 0.6767, 0.1209, 0.5741], ["O", 0.3396, 0.6487, 0.9688], ["Ca", 0.1127, 0.5493, 0.7319], ["O", 0.8937, 0.8678, 0.7295], ["O", 0.0179, 0.0108, 0.967], ["Ca", 0.6915, 0.3693, 0.7444], ["Ca", 0.3679, 0.4239, 0.9491], ["O", 0.4786, 0.6876, 0.6046], ["Ca", 0.0115, 0.4494, 0.5856], ["O", 0.8703, 0.5924, 0.711], ["Ca", 0.6977, 0.473, 0.5765], ["Ca", 0.431, 0.6334, 0.6859], ["O", 0.556, 0.0502, 0.8879], ["Ca", 0.0182, 0.1569, 0.5779], ["O", 0.1785, 0.3202, 0.5505], ["O", 0.3312, 0.6483, 0.5505], ["O", 0.983, 0.4874, 0.9678], ["O", 0.8251, 0.6762, 0.5518], ["Ca", 0.3749, 0.0352, 0.733], ["Ti", 0.4756, 0.167, 0.8954], ["O", 0.1678, 0.3436, 0.9702], ["O", 0.4907, 0.9921, 0.9667], ["Ca", 0.5333, 0.0298, 0.6802], ["Ca", 0.2319, 0.0189, 0.9478], ["O", 0.1574, 0.3775, 0.6041], ["Ca", 0.1587, 0.3375, 0.6834], ["O", 0.9927, 0.5277, 0.5503], ["O", 0.603, 0.2988, 0.9178], ["O", 0.8688, 0.1946, 0.5514], ["O", 0.4785, 0.0015, 0.5506], ["Ca", 0.6692, 0.735, 0.5751], ["O", 0.0381, 0.7995, 0.6516], ["Ca", 0.373, 0.1308, 0.5764], ["O", 0.6071, 0.9623, 0.7156], ["Ca", 0.6639, 0.1879, 0.948], ["O", 0.4321, 0.932, 0.8299], ["O", 0.0354, 0.1787, 0.6497], ["O", 0.6319, 0.294, 0.5511], ["O", 0.7488, 0.202, 0.6584], ["Ca", 0.0178, 0.2014, 0.9416], ["Ca", 0.1527, 0.1464, 0.8909], ["Ca", 0.8272, 0.8459, 0.9422], ["O", 0.6494, 0.4375, 0.6579], ["O", 0.6271, 0.5455, 0.7427], ["Ca", 0.4977, 0.8037, 0.9421], ["O", 0.1823, 0.9573, 0.7055], ["Ca", 0.6049, 0.8701, 0.8232], ["O", 0.4694, 0.0263, 0.6042], ["Ca", 0.9461, 0.9162, 0.6331], ["Ti", 0.8538, 0.1339, 0.6412], ["O", 0.0278, 0.1366, 0.7066], ["Ca", 0.2608, 0.9211, 0.6327], ["Ca", 0.8395, 0.3757, 0.6931], ["O", 0.6727, 0.8446, 0.969], ["O", 0.6669, 0.8841, 0.55], ["O", 0.2916, 0.8061, 0.7497], ["Ca", 0.7226, 0.0983, 0.7521], ["O", 0.0835, 0.5153, 0.6866], ["O", 0.1906, 0.8601, 0.5511], ["Ca", 0.38, 0.832, 0.8723], ["O", 0.8776, 0.3396, 0.7358], ["O", 0.3194, 0.5495, 0.7251], ["Ca", 0.4281, 0.5769, 0.895], ["O", 0.8317, 0.6766, 0.9676], ["Ca", 0.5667, 0.5569, 0.6304], ["Ca", 0.0851, 0.7395, 0.6878], ["O", 0.5248, 0.5127, 0.5513], ["O", 0.754, 0.0708, 0.8433], ["O", 0.6638, 0.7071, 0.6962], ["O", 0.1361, 0.6859, 0.6068], ["O", 0.8362, 0.1662, 0.9677], ["O", 0.4679, 0.2418, 0.8662], ["Ca", 0.3787, 0.3865, 0.7362], ["O", 0.9241, 0.0257, 0.9095], ["Ti", 0.7625, 0.6739, 0.7206], ["O", 0.2849, 0.0549, 0.9067]]}, "structure_after_r2scan": {"lattice_angstrom": [[9.228, 5.328, 0.0], [-9.228, 5.328, 0.0], [0.0, 0.0, 52.757]], "sites_fractional": [["Si", 0.0005, 0.5078, 0.5205], ["Si", 0.167, 0.8344, 0.5202], ["Si", 0.9979, 0.9918, 0.5205], ["Si", 0.1645, 0.3302, 0.5197], ["Si", 0.3336, 0.6607, 0.5198], ["Si", 0.3323, 0.1674, 0.5114], ["Si", 0.5011, 0.5017, 0.5202], ["Si", 0.6675, 0.8446, 0.5203], ["Si", 0.4957, 0.9959, 0.52], ["Si", 0.6623, 0.3225, 0.5202], ["Si", 0.8255, 0.6621, 0.5207], ["Si", 0.8401, 0.1724, 0.5208], ["C", 0.17, 0.6698, 0.5079], ["C", 0.3323, 0.0001, 0.507], ["C", 0.1626, 0.1623, 0.5073], ["C", 0.3327, 0.4948, 0.5076], ["C", 0.4968, 0.8318, 0.5076], ["C", 0.5013, 0.3344, 0.5075], ["C", 0.6647, 0.6709, 0.5084], ["C", 0.8384, 0.0045, 0.5081], ["C", 0.6667, 0.1609, 0.5081], ["C", 0.827, 0.4958, 0.5084], ["C", 0.9971, 0.827, 0.5082], ["C", 0.0022, 0.3388, 0.5081], ["Si", 0.167, 0.6671, 0.4722], ["Si", 0.3331, 0.999, 0.4708], ["Si", 0.1649, 0.1656, 0.471], ["Si", 0.3332, 0.4996, 0.472], ["Si", 0.4998, 0.8331, 0.4721], ["Si", 0.5012, 0.3346, 0.471], ["Si", 0.6661, 0.6681, 0.4724], ["Si", 0.8341, 0.0006, 0.4723], ["Si", 0.6676, 0.1653, 0.4722], ["Si", 0.8323, 0.499, 0.4725], ["Si", 0.9986, 0.8311, 0.4723], ["Si", 0.0004, 0.3349, 0.4723], ["C", 0.1667, 0.5, 0.4599], ["C", 0.3333, 0.8333, 0.4599], ["C", 0.1667, 1.0, 0.4599], ["C", 0.3333, 0.3333, 0.4599], ["C", 0.5, 0.6667, 0.4599], ["C", 0.5, 0.1667, 0.4599], ["C", 0.6667, 0.5, 0.4599], ["C", 0.8333, 0.8333, 0.4599], ["C", 0.6667, 1.0, 0.4599], ["C", 0.8333, 0.3333, 0.4599], ["C", 0.0, 0.6667, 0.4599], ["C", 0.0, 0.1667, 0.4599], ["Si", 0.1667, 0.5, 0.424], ["Si", 0.3333, 0.8333, 0.424], ["Si", 0.1667, 1.0, 0.424], ["Si", 0.3333, 0.3333, 0.424], ["Si", 0.5, 0.6667, 0.424], ["Si", 0.5, 0.1667, 0.424], ["Si", 0.6667, 0.5, 0.424], ["Si", 0.8333, 0.8333, 0.424], ["Si", 0.6667, 1.0, 0.424], ["Si", 0.8333, 0.3333, 0.424], ["Si", 0.0, 0.6667, 0.424], ["Si", 0.0, 0.1667, 0.424], ["C", 0.1667, 0.6667, 0.412], ["C", 0.3333, 0.0, 0.412], ["C", 0.1667, 0.1667, 0.412], ["C", 0.3333, 0.5, 0.412], ["C", 0.5, 0.8333, 0.412], ["C", 0.5, 0.3333, 0.412], ["C", 0.6667, 0.6667, 0.412], ["C", 0.8333, 0.0, 0.412], ["C", 0.6667, 0.1667, 0.412], ["C", 0.8333, 0.5, 0.412], ["C", 0.0, 0.8333, 0.412], ["C", 0.0, 0.3333, 0.412], ["Si", 0.1667, 0.6667, 0.3763], ["Si", 0.3333, 0.0, 0.3763], ["Si", 0.1667, 0.1667, 0.3763], ["Si", 0.3333, 0.5, 0.3763], ["Si", 0.5, 0.8333, 0.3763], ["Si", 0.5, 0.3333, 0.3763], ["Si", 0.6667, 0.6667, 0.3763], ["Si", 0.8333, 0.0, 0.3763], ["Si", 0.6667, 0.1667, 0.3763], ["Si", 0.8333, 0.5, 0.3763], ["Si", 0.0, 0.8333, 0.3763], ["Si", 0.0, 0.3333, 0.3763], ["C", 1.0, 0.5, 0.3644], ["C", 0.1667, 0.8333, 0.3644], ["C", 0.0, 0.0, 0.3644], ["C", 0.1667, 0.3333, 0.3644], ["C", 0.3333, 0.6667, 0.3644], ["C", 0.3333, 0.1667, 0.3644], ["C", 0.5, 0.5, 0.3644], ["C", 0.6667, 0.8333, 0.3644], ["C", 0.5, 1.0, 0.3644], ["C", 0.6667, 0.3333, 0.3644], ["C", 0.8333, 0.6667, 0.3644], ["C", 0.8333, 0.1667, 0.3644], ["Si", 1.0, 0.5, 0.3285], ["Si", 0.1667, 0.8333, 0.3285], ["Si", 0.0, 0.0, 0.3285], ["Si", 0.1667, 0.3333, 0.3285], ["Si", 0.3333, 0.6667, 0.3285], ["Si", 0.3333, 0.1667, 0.3285], ["Si", 0.5, 0.5, 0.3285], ["Si", 0.6667, 0.8333, 0.3285], ["Si", 0.5, 1.0, 0.3285], ["Si", 0.6667, 0.3333, 0.3285], ["Si", 0.8333, 0.6667, 0.3285], ["Si", 0.8333, 0.1667, 0.3285], ["C", 0.1667, 0.6667, 0.3166], ["C", 0.3333, 0.0, 0.3166], ["C", 0.1667, 0.1667, 0.3166], ["C", 0.3333, 0.5, 0.3166], ["C", 0.5, 0.8333, 0.3166], ["C", 0.5, 0.3333, 0.3166], ["C", 0.6667, 0.6667, 0.3166], ["C", 0.8333, 0.0, 0.3166], ["C", 0.6667, 0.1667, 0.3166], ["C", 0.8333, 0.5, 0.3166], ["C", 0.0, 0.8333, 0.3166], ["C", 0.0, 0.3333, 0.3166], ["H", 0.1667, 0.6667, 0.2963], ["H", 0.3333, 0.0, 0.2963], ["H", 0.1667, 0.1667, 0.2963], ["H", 0.3333, 0.5, 0.2963], ["H", 0.5, 0.8333, 0.2963], ["H", 0.5, 0.3333, 0.2963], ["H", 0.6667, 0.6667, 0.2963], ["H", 0.8333, 0.0, 0.2963], ["H", 0.6667, 0.1667, 0.2963], ["H", 0.8333, 0.5, 0.2963], ["H", 0.0, 0.8333, 0.2963], ["H", 0.0, 0.3333, 0.2963], ["Si", 0.9931, 0.4936, 0.9982], ["Si", 0.1645, 0.8278, 0.9981], ["Si", 0.0036, 0.0011, 0.999], ["Si", 0.1631, 0.3329, 0.0005], ["Si", 0.3352, 0.6658, 0.9997], ["Si", 0.3318, 0.1737, 0.9996], ["Si", 0.5024, 0.5023, 0.0085], ["Si", 0.6693, 0.8384, 0.9996], ["Si", 0.4987, 0.9996, 0.9979], ["Si", 0.6667, 0.3382, 0.0003], ["Si", 0.8362, 0.6666, 0.9987], ["Si", 0.8377, 0.1654, 0.9992], ["C", 0.1655, 0.6626, 0.0108], ["C", 0.3323, 0.0017, 0.0099], ["C", 0.1659, 0.168, 0.0122], ["C", 0.3333, 0.4997, 0.0126], ["C", 0.5002, 0.835, 0.0112], ["C", 0.4998, 0.3338, 0.0132], ["C", 0.6698, 0.6702, 0.0117], ["C", 0.8362, 0.0, 0.0119], ["C", 0.667, 0.1671, 0.0103], ["C", 0.8331, 0.5014, 0.0119], ["C", 0.0014, 0.8328, 0.011], ["C", 0.9984, 0.333, 0.0121], ["Si", 0.166, 0.666, 0.0469], ["Si", 0.3325, 0.9997, 0.0467], ["Si", 0.1655, 0.1659, 0.0476], ["Si", 0.3323, 0.4997, 0.0487], ["Si", 0.4999, 0.8346, 0.0472], ["Si", 0.4997, 0.3324, 0.0489], ["Si", 0.6684, 0.6682, 0.0484], ["Si", 0.8341, 0.0006, 0.0474], ["Si", 0.6671, 0.1664, 0.0468], ["Si", 0.8343, 0.5005, 0.0474], ["Si", 0.0007, 0.833, 0.047], ["Si", 0.999, 0.3328, 0.0475], ["C", 0.1667, 0.5, 0.0596], ["C", 0.3333, 0.8333, 0.0596], ["C", 0.1667, 1.0, 0.0596], ["C", 0.3333, 0.3333, 0.0596], ["C", 0.5, 0.6667, 0.0596], ["C", 0.5, 0.1667, 0.0596], ["C", 0.6667, 0.5, 0.0596], ["C", 0.8333, 0.8333, 0.0596], ["C", 0.6667, 1.0, 0.0596], ["C", 0.8333, 0.3333, 0.0596], ["C", 0.0, 0.6667, 0.0596], ["C", 0.0, 0.1667, 0.0596], ["Si", 0.1667, 0.5, 0.0955], ["Si", 0.3333, 0.8333, 0.0955], ["Si", 0.1667, 1.0, 0.0955], ["Si", 0.3333, 0.3333, 0.0955], ["Si", 0.5, 0.6667, 0.0955], ["Si", 0.5, 0.1667, 0.0955], ["Si", 0.6667, 0.5, 0.0955], ["Si", 0.8333, 0.8333, 0.0955], ["Si", 0.6667, 1.0, 0.0955], ["Si", 0.8333, 0.3333, 0.0955], ["Si", 0.0, 0.6667, 0.0955], ["Si", 0.0, 0.1667, 0.0955], ["C", 0.1667, 0.6667, 0.1074], ["C", 0.3333, 0.0, 0.1074], ["C", 0.1667, 0.1667, 0.1074], ["C", 0.3333, 0.5, 0.1074], ["C", 0.5, 0.8333, 0.1074], ["C", 0.5, 0.3333, 0.1074], ["C", 0.6667, 0.6667, 0.1074], ["C", 0.8333, 0.0, 0.1074], ["C", 0.6667, 0.1667, 0.1074], ["C", 0.8333, 0.5, 0.1074], ["C", 0.0, 0.8333, 0.1074], ["C", 0.0, 0.3333, 0.1074], ["Si", 0.1667, 0.6667, 0.1432], ["Si", 0.3333, 0.0, 0.1432], ["Si", 0.1667, 0.1667, 0.1432], ["Si", 0.3333, 0.5, 0.1432], ["Si", 0.5, 0.8333, 0.1432], ["Si", 0.5, 0.3333, 0.1432], ["Si", 0.6667, 0.6667, 0.1432], ["Si", 0.8333, 0.0, 0.1432], ["Si", 0.6667, 0.1667, 0.1432], ["Si", 0.8333, 0.5, 0.1432], ["Si", 0.0, 0.8333, 0.1432], ["Si", 0.0, 0.3333, 0.1432], ["C", 1.0, 0.5, 0.155], ["C", 0.1667, 0.8333, 0.155], ["C", 0.0, 0.0, 0.155], ["C", 0.1667, 0.3333, 0.155], ["C", 0.3333, 0.6667, 0.155], ["C", 0.3333, 0.1667, 0.155], ["C", 0.5, 0.5, 0.155], ["C", 0.6667, 0.8333, 0.155], ["C", 0.5, 1.0, 0.155], ["C", 0.6667, 0.3333, 0.155], ["C", 0.8333, 0.6667, 0.155], ["C", 0.8333, 0.1667, 0.155], ["Si", 1.0, 0.5, 0.1909], ["Si", 0.1667, 0.8333, 0.1909], ["Si", 0.0, 0.0, 0.1909], ["Si", 0.1667, 0.3333, 0.1909], ["Si", 0.3333, 0.6667, 0.1909], ["Si", 0.3333, 0.1667, 0.1909], ["Si", 0.5, 0.5, 0.1909], ["Si", 0.6667, 0.8333, 0.1909], ["Si", 0.5, 1.0, 0.1909], ["Si", 0.6667, 0.3333, 0.1909], ["Si", 0.8333, 0.6667, 0.1909], ["Si", 0.8333, 0.1667, 0.1909], ["C", 0.1667, 0.6667, 0.2029], ["C", 0.3333, 0.0, 0.2029], ["C", 0.1667, 0.1667, 0.2029], ["C", 0.3333, 0.5, 0.2029], ["C", 0.5, 0.8333, 0.2029], ["C", 0.5, 0.3333, 0.2029], ["C", 0.6667, 0.6667, 0.2029], ["C", 0.8333, 0.0, 0.2029], ["C", 0.6667, 0.1667, 0.2029], ["C", 0.8333, 0.5, 0.2029], ["C", 0.0, 0.8333, 0.2029], ["C", 0.0, 0.3333, 0.2029], ["H", 0.1667, 0.6667, 0.2231], ["H", 0.3333, 0.0, 0.2231], ["H", 0.1667, 0.1667, 0.2231], ["H", 0.3333, 0.5, 0.2231], ["H", 0.5, 0.8333, 0.2231], ["H", 0.5, 0.3333, 0.2231], ["H", 0.6667, 0.6667, 0.2231], ["H", 0.8333, 0.0, 0.2231], ["H", 0.6667, 0.1667, 0.2231], ["H", 0.8333, 0.5, 0.2231], ["H", 0.0, 0.8333, 0.2231], ["H", 0.0, 0.3333, 0.2231], ["O", 0.243, 0.3254, 0.9142], ["Ca", 0.3864, 0.8923, 0.7892], ["Ca", 0.5665, 0.2139, 0.6275], ["O", 0.3249, 0.6947, 0.9117], ["Ca", 0.2288, 0.5515, 0.6291], ["O", 0.5729, 0.6079, 0.9291], ["O", 0.3422, 0.2039, 0.9692], ["O", 0.7711, 0.6643, 0.6081], ["O", 0.1218, 0.9943, 0.6058], ["Ca", 0.1603, 0.6262, 0.9454], ["O", 0.5126, 0.0931, 0.7632], ["O", 0.3271, 0.2835, 0.6955], ["Ca", 0.7483, 0.8915, 0.6968], ["O", 0.5379, 0.7386, 0.8672], ["O", 0.0074, 0.9824, 0.5512], ["Ca", 0.4377, 0.7073, 0.746], ["O", 0.3147, 0.4388, 0.6533], ["O", 0.3628, 0.7732, 0.6567], ["Ca", 0.6148, 0.118, 0.8421], ["O", 0.1816, 0.079, 0.7459], ["O", 0.7242, 0.8973, 0.653], ["O", 0.3787, 0.0926, 0.6586], ["O", 0.7753, 0.0408, 0.6079], ["Ca", 0.7064, 0.501, 0.9392], ["Ca", 0.5319, 0.8566, 0.625], ["O", 0.4406, 0.3154, 0.6035], ["O", 0.5372, 0.1899, 0.7051], ["Ca", 0.8865, 0.5562, 0.6271], ["Ca", 0.308, 0.7817, 0.575], ["Ca", 0.997, 0.7874, 0.5758], ["O", 0.7675, 0.3485, 0.6033], ["O", 0.5602, 0.8437, 0.7801], ["Ca", 0.3232, 0.4581, 0.5757], ["Ti", 0.0411, 0.9664, 0.7238], ["Ti", 0.457, 0.2498, 0.6799], ["Ca", 0.7419, 0.9505, 0.8799], ["O", 0.1663, 0.8158, 0.9672], ["Ca", 0.2177, 0.2279, 0.6265], ["O", 0.6491, 0.3458, 0.9701], ["Ca", 0.6585, 0.1082, 0.5746], ["O", 0.3423, 0.6504, 0.9691], ["Ca", 0.0712, 0.4902, 0.7335], ["O", 0.8456, 0.8059, 0.7301], ["O", 0.0132, 0.0072, 0.9681], ["Ca", 0.646, 0.3079, 0.7445], ["Ca", 0.3704, 0.4117, 0.9498], ["O", 0.4512, 0.6492, 0.6055], ["Ca", 0.9791, 0.4088, 0.582], ["O", 0.8141, 0.5289, 0.711], ["Ca", 0.6646, 0.4487, 0.5774], ["Ca", 0.3819, 0.5964, 0.6863], ["O", 0.581, 0.0378, 0.8876], ["Ca", 0.9918, 0.1298, 0.5769], ["O", 0.1586, 0.3055, 0.5501], ["O", 0.3378, 0.642, 0.5503], ["O", 0.9745, 0.4798, 0.9677], ["O", 0.8078, 0.6579, 0.5517], ["Ca", 0.3255, 0.9683, 0.7357], ["Ti", 0.5133, 0.1661, 0.8935], ["O", 0.1708, 0.3474, 0.9701], ["O", 0.4962, 0.9966, 0.9661], ["Ca", 0.4945, 0.979, 0.6809], ["Ca", 0.3071, 0.0176, 0.9476], ["O", 0.1298, 0.3454, 0.6031], ["Ca", 0.1196, 0.2848, 0.6839], ["O", 0.0047, 0.5376, 0.5504], ["O", 0.6357, 0.2978, 0.9165], ["O", 0.8562, 0.1916, 0.5519], ["O", 0.4691, 0.9878, 0.5505], ["Ca", 0.6446, 0.7129, 0.5749], ["O", 0.0015, 0.7502, 0.6517], ["Ca", 0.3316, 0.0885, 0.5771], ["O", 0.5596, 0.8974, 0.716], ["Ca", 0.6885, 0.1954, 0.9492], ["O", 0.4334, 0.9025, 0.8313], ["O", 0.0019, 0.1382, 0.6491], ["O", 0.6343, 0.2895, 0.5504], ["O", 0.71, 0.1504, 0.6588], ["Ca", 0.0261, 0.1868, 0.9432], ["Ca", 0.1616, 0.1258, 0.8938], ["Ca", 0.8388, 0.8425, 0.9441], ["O", 0.6002, 0.3833, 0.6589], ["O", 0.578, 0.4832, 0.7438], ["Ca", 0.5032, 0.7931, 0.9422], ["O", 0.1361, 0.8896, 0.7077], ["Ca", 0.5948, 0.8252, 0.8246], ["O", 0.4362, 0.9885, 0.6046], ["Ca", 0.9152, 0.8726, 0.6328], ["Ti", 0.8177, 0.0856, 0.6414], ["O", 0.9832, 0.0704, 0.7052], ["Ca", 0.227, 0.8773, 0.6332], ["Ca", 0.7979, 0.3188, 0.6939], ["O", 0.6757, 0.8412, 0.9691], ["O", 0.6714, 0.8771, 0.5505], ["O", 0.2564, 0.7481, 0.7531], ["Ca", 0.6839, 0.0389, 0.7523], ["O", 0.0429, 0.4643, 0.6892], ["O", 0.1847, 0.8586, 0.5511], ["Ca", 0.3879, 0.8236, 0.8743], ["O", 0.8348, 0.2804, 0.7363], ["O", 0.2757, 0.4908, 0.7259], ["Ca", 0.4207, 0.5585, 0.8961], ["O", 0.8291, 0.6678, 0.9681], ["Ca", 0.5344, 0.5186, 0.6321], ["Ca", 0.0296, 0.6779, 0.6882], ["O", 0.5096, 0.4963, 0.5513], ["O", 0.7584, 0.0277, 0.8418], ["O", 0.6119, 0.6462, 0.6972], ["O", 0.11, 0.6534, 0.6061], ["O", 0.8461, 0.1613, 0.9684], ["O", 0.5207, 0.2376, 0.8634], ["Ca", 0.3319, 0.3252, 0.7362], ["O", 0.9334, 0.0093, 0.9097], ["Ti", 0.7104, 0.612, 0.7214], ["O", 0.3214, 0.0557, 0.9049]]}, "definitions": "The barrier for holes is the channel's valence edge less the insulator's, and that for electrons is the insulator's conduction edge less the channel's. By our own rule, the glass's valence edge passes over one filled level for every 20 anions, which in oxides usually puts it 0.2 to 0.7 eV under the highest, and with nitrogen can put it further. Its conduction edge passes over up to as many empty levels that are spread over fewer than ten atoms.", "run_times": ["r²SCAN and HSE06 on the channel's crystal (8 atoms): 8 s on 16 vCPUs (Intel Xeon).", "melt, quench and vibrations of the glass with PET-MAD, 6 runs (111 atoms): 1,732 to 2,716 s each on 4 vCPUs (AMD EPYC).", "r²SCAN relaxation of the glass in the DFT code, 6 runs (111 atoms): 179 to 905 s each on 16 vCPUs (AMD EPYC, Intel Xeon).", "levels of the glass in the DFT code, once with HSE06 and twice with dielectric-dependent PBE0, 6 runs (111 atoms): 322 to 763 s each on 16 vCPUs (AMD EPYC, Intel Xeon).", "melt and quench of the insulator on the channel with PET-MAD, 10 runs (283 atoms): 867 to 1,650 s each on 16 vCPUs (AMD EPYC, Intel Xeon).", "r²SCAN relaxation of the stack in the DFT code, 10 runs (379 atoms): 303 to 1,277 s each on 16 vCPUs (AMD EPYC, Intel Xeon)."]}